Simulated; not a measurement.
{"what": "The passage of one Ca atom through graphene with no defect.", "series": ["Metals through graphene with no defect (the metal changes)", "Ca through openings in graphene (the opening changes)", "Ca through sheets with no defect (the sheet changes)"], "method": "Plane-wave PAW DFT in our DFT code, with a smooth cutoff about 390 eV, Gaussian smearing of 0.05 eV, a dipole correction and a search for lower electronic states at each minimum and top. Structures, and every value that names no other method, are from r²SCAN+rVV10 on a shifted 2×2 k-mesh, at its own lattice constant. The values of HSE06+rVV10, rev-vdW-DF2, RPBE are single points at those structures, and not their own minima or saddles. HSE06's rVV10 has our DFT code's own fitted damping. RPBE has no dispersion. Each value under energies includes the change that r²SCAN+rVV10 gave on a shifted 4×4 k-mesh. The periodic cell is neutral, with one guest, and the sheet free-standing, with no substrate, metal film or field. Energies are static, with no zero-point or thermal terms, and with collinear spin and no spin–orbit coupling.", "search": "The learned potential PET-MAD-S 1.6 proposed the structures: it dropped the atom on up to ten spots of each face (or of one, where they're alike) and put it at 16 random places in the sheet, all within 2.3 Å of the cell's middle, and relaxed 9 ways through, of which 1 had its minima relaxed in DFT. The minima and tops given here were then relaxed in r²SCAN+rVV10, with every atom free and the cell fixed, the tops by a climbing elastic band. The atom was also dropped on any of the usual sites that those lacked in r²SCAN+rVV10 itself. The path is the lowest over all those hops, which may be joined through copies by symmetry. Hops that looked far lower than the highest weren't climbed. No path was tried on which the atom stays behind in place of one of the sheet's, so a lower route may exist.", "lab_check": "The barriers are unchecked, as we found no measured one for a metal's passage through a known opening. Against related measurements, mostly on supported sheets or bulk crystals, r²SCAN+rVV10 missed two of our marks. Taking a top under the free atom's energy plus 0.3 eV as passable, it gave 4 of 5 reported outcomes (3 of them inferred with DFT's help), but not the only one that was blocked, Au at bilayer silica. For K on graphene it gave a binding 46% (0.46 eV) stronger, and a height just over 7% lower, than those on graphite, against marks of 25% and 7%. It met our marks on 6 bond lengths in graphene's holes (1.2% off on average; 4 are EXAFS fits of N-doped carbon powders) and on adatoms' sites and magnetism (5 of 6 right, but not Co's site).", "known_errors": "The search can miss a lower path or minimum. A second one, with other random starts and twice the effort, moved 5 of 58 random cases' barriers by over 0.1 eV: one down by 0.4 eV (53%), and four up by 8 to 14%. Another learned potential led DFT to a barrier over 0.1 eV lower in 2 of 27 (by 4 to 5%), and to such a deeper minimum in 1 of 28 (by 7% of its binding). Cells about twice as large moved 10 barriers by 0.05 eV on average (1.5% of their mean, but 45% of the smallest), and their binding energies by up to 7%, though the cases that depend most on the k-mesh weren't among them. In 4 cases VASP, on the same structures, differed by up to 0.02 eV in the barrier (at most 8%) and up to 0.13 eV in the binding energy (29% of that one).", "definitions": "A minimum counts if the guest has pulled none of the sheet's atoms from its place, or else only where no other was found. A landing is the lowest such one that an atom dropped from that side relaxed into, which can lie within the sheet, or at which the proposed paths stopped at over 0.5 Å from the middle on that side, if the way from there has the same top. A barrier is the path's top over that landing, so it leaves out the energy to get away again afterwards. The binding energy is the free atom's and the empty sheet's, less that of the deepest minimum that counts, which needn't lie on the path. A height is over the sheet's middle plane, as that lies about the atom. The solid metal is fcc Ca.", "doubts": ["Some of these results are doubtful; see the notes after them."], "empty_sheet": {"cell": "C72", "unstrained_lattice_constant_A": 2.455, "faces_are_alike": true, "widest_straight_channel_radius_to_the_nuclei_A": 1.42, "buckling_A": 0.02, "cell_moment_muB": {"r²SCAN+rVV10": 0.0, "HSE06+rVV10": 0.0, "rev-vdW-DF2": 0.0, "RPBE": 0.0}, "work_function_of_the_upper_face_eV": 4.26}, "free_atom_moment_muB": {"r²SCAN+rVV10": 0.0, "HSE06+rVV10": 0.0, "rev-vdW-DF2": 0.0, "RPBE": 0.0}, "outcome": "In r²SCAN+rVV10 the cell's moment is 2 μB at the upper landing and 0 at the top, so the barrier assumes that the spin changes freely on the way.", "energies": {"barrier_from_above_eV": {"r²SCAN+rVV10": 11.41, "HSE06+rVV10": 12.02, "rev-vdW-DF2": 10.78, "RPBE": 10.38}, "binding_energy_eV": {"r²SCAN+rVV10": 1.19, "HSE06+rVV10": 0.9, "rev-vdW-DF2": 0.91, "RPBE": 0.36}, "top_over_the_free_atom_eV": {"r²SCAN+rVV10": 10.22, "HSE06+rVV10": 11.12, "rev-vdW-DF2": 9.87, "RPBE": 10.03}, "deepest_minimum_over_the_solid_metal_eV": {"r²SCAN+rVV10": 1.04}, "top_over_the_solid_metal_eV": {"r²SCAN+rVV10": 12.46}}, "agreement": {"barrier_from_above": "The 4 functionals span 1.64 eV (14% of r²SCAN+rVV10's value), and agree on the sign.", "binding_energy": "The 4 functionals span 0.83 eV (70% of r²SCAN+rVV10's value), and agree on the sign.", "top_over_the_free_atom": "The 4 functionals span 1.25 eV (12% of r²SCAN+rVV10's value), and agree on the sign."}, "rates": {"about": "log₁₀ of the passages a second of an atom at the upper landing, by Arrhenius's law with an assumed, and not calculated, attempt frequency of 10¹³ per second. It leaves out getting away on the far side, and the atom's leaving by easier ways.", "at_100_C": {"r²SCAN+rVV10": -141.1, "HSE06+rVV10": -149.3, "rev-vdW-DF2": -132.6, "RPBE": -127.2, "spread_in_decades": 22.1}, "at_400_C": {"r²SCAN+rVV10": -72.4, "HSE06+rVV10": -77.0, "rev-vdW-DF2": -67.7, "RPBE": -64.7, "spread_in_decades": 12.3}}, "landing_from_above": {"height_A": 2.29, "nearest_neighbours_A": {"C": [2.71, 2.71, 2.71, 2.71, 2.71, 2.71]}, "guest_hirshfeld_moment_muB": 0.89, "guest_bader_charge_e": 0.85, "largest_move_of_a_sheet_atom_A": 0.06, "cell_moment_muB": {"r²SCAN+rVV10": 1.62, "HSE06+rVV10": 1.9, "rev-vdW-DF2": 1.34, "RPBE": 1.29}, "about_the_moments": "On the finer k-mesh r²SCAN+rVV10 gives the cell 1.0 μB, so these moments, and the splitting of any levels, come partly from the coarser one.", "work_function_of_the_upper_face_eV": 3.39}, "top_of_the_path": {"height_A": -0.06, "nearest_neighbours_A": {"C": [2.14, 2.14, 2.31, 2.31, 2.52, 2.53, 2.53, 2.53]}, "guest_hirshfeld_moment_muB": 0.0, "guest_bader_charge_e": 1.37, "sheet_bonds_opened": ["C–C from 1.42 to 3.82 Å", "C–C from 1.42 to 3.82 Å"], "largest_move_of_a_sheet_atom_A": 2.32, "cell_moment_muB": {"r²SCAN+rVV10": 0.0, "HSE06+rVV10": 0.0, "rev-vdW-DF2": 0.0, "RPBE": 0.0}, "work_function_of_the_upper_face_eV": 4.75, "energy_of_bending_the_sheet_alone_eV": 14.64}, "path": {"about": "From above to below, in r²SCAN+rVV10, without the finer mesh. Energies count from the landing from above, and the images' include the smearing's entropy.", "steps": [{"minimum_eV": 0.0, "height_A": 2.29, "nearest_neighbours_A": {"C": [2.71, 2.71, 2.71, 2.71, 2.71, 2.71]}}, {"hop": "climbed", "top_eV": 11.24, "images_height_A": [2.29, 2.19, 1.81, 1.78, -0.06, -1.51, -1.96, -2.32, -2.29], "images_eV": [0.0, 0.47, 4.77, 8.04, 11.25, 9.39, 5.74, 0.31, 0.0], "images_cell_moment_muB": [1.6, 1.3, 0.0, 0.0, 0.0, 0.0, 0.0, 1.5, 1.6]}, {"minimum_eV": 0.0, "height_A": -2.29, "nearest_neighbours_A": {"C": [2.71, 2.71, 2.71, 2.71, 2.71, 2.71]}}]}, "structures": {"about": "Cartesian positions in Å, from r²SCAN+rVV10, of the guest and of 24 of the sheet's atoms about its way.", "cell": [[14.728, 0.0, 0.0], [-7.364, 12.755, 0.0], [0.0, 0.0, 14.0]], "empty": ["C 0.00 1.42 0.00", "C 1.23 0.71 0.01", "C -1.23 3.54 0.00", "C 0.00 2.83 0.00", "C 2.45 -2.83 0.00", "C 1.23 -0.71 0.01", "C 2.45 -1.42 0.01", "C 2.45 1.42 0.01", "C 3.68 0.71 0.01", "C 1.23 3.54 0.00", "C 2.45 2.83 0.01", "C 3.68 -0.71 0.01", "C -3.68 0.71 0.00", "C -2.45 -2.83 0.00", "C -1.23 -3.54 0.00", "C -3.68 -0.71 0.00", "C -2.45 -1.42 0.00", "C -2.45 1.42 0.00", "C -1.23 0.71 0.00", "C -2.45 2.83 -0.01", "C 0.00 -2.83 0.01", "C 1.23 -3.54 0.00", "C -1.23 -0.71 0.00", "C 0.00 -1.42 0.01"], "landing_from_above": ["Ca 0.00 0.00 2.26", "C 0.00 1.42 -0.05", "C 1.23 0.71 -0.05", "C -1.23 3.55 -0.01", "C 0.00 2.84 -0.02", "C 2.46 -2.84 0.00", "C 1.23 -0.71 -0.05", "C 2.46 -1.42 -0.01", "C 2.46 1.42 -0.01", "C 3.69 0.71 0.00", "C 1.23 3.55 0.00", "C 2.46 2.84 0.00", "C 3.69 -0.71 0.00", "C -3.69 0.71 -0.01", "C -2.46 -2.84 -0.01", "C -1.23 -3.55 0.00", "C -3.69 -0.71 -0.01", "C -2.46 -1.42 -0.02", "C -2.46 1.42 -0.02", "C -1.23 0.71 -0.05", "C -2.46 2.84 -0.01", "C 0.00 -2.84 -0.01", "C 1.23 -3.55 0.00", "C -1.23 -0.71 -0.05", "C 0.00 -1.42 -0.05"], "top_of_the_path": ["Ca -0.78 0.01 -0.36", "C 0.07 1.53 0.87", "C 1.28 0.76 0.90", "C -1.19 3.47 -0.17", "C 0.05 2.80 0.28", "C 2.50 -2.84 0.40", "C 1.28 -0.76 0.90", "C 2.51 -1.43 0.61", "C 2.51 1.43 0.61", "C 3.73 0.71 0.53", "C 1.28 3.54 0.23", "C 2.50 2.84 0.40", "C 3.73 -0.71 0.53", "C -3.81 0.72 -0.68", "C -2.43 -2.82 -0.56", "C -1.19 -3.47 -0.17", "C -3.81 -0.72 -0.68", "C -2.65 -1.49 -1.15", "C -2.66 1.49 -1.15", "C -2.11 0.64 -2.14", "C -2.43 2.82 -0.56", "C 0.05 -2.80 0.28", "C 1.28 -3.54 0.24", "C -2.11 -0.64 -2.14", "C 0.07 -1.53 0.86"]}, "notes_on_the_results": {"doubts": ["The finer k-mesh moved r²SCAN+rVV10's binding energy from 1.00 to 1.19 eV, so it probably depends on the cell's size too."]}, "run_times": ["relaxation with r²SCAN+rVV10 in our DFT code (2 atoms): 4 s on 8 vCPUs (AMD EPYC).", "starting structures, relaxed by the learned potential PET-MAD-S 1.6 (72 atoms): 62 s on 4 vCPUs (AMD EPYC).", "r²SCAN+rVV10 relaxations in our DFT code, with searches for lower electronic states, 7 runs (72 to 73 atoms): 69 to 376 s each on 16 vCPUs (AMD EPYC, Intel Xeon).", "a search for resting places and paths, by the learned potential PET-MAD-S 1.6 (73 atoms): 1,973 s on 8 vCPUs (AMD EPYC).", "r²SCAN+rVV10 climbing elastic band in our DFT code, with a search for lower electronic states at its top (73 atoms): 1,037 s on 16 vCPUs (AMD EPYC).", "single points in our DFT code, with searches for lower electronic states, by r²SCAN+rVV10, rev-vdW-DF2, RPBE, 4 runs (1 to 73 atoms): 96 to 515 s each on 16 vCPUs (AMD EPYC, Intel Xeon).", "HSE06+rVV10 single point in our DFT code, started from r²SCAN+rVV10's, with searches for lower electronic states, 3 runs (1 to 73 atoms): 13 to 27 s each on one H200.", "single points in our DFT code, with searches for lower electronic states, by r²SCAN+rVV10 (72 atoms): 153 s on 16 vCPUs (AMD EPYC).", "HSE06+rVV10 single point in our DFT code, started from r²SCAN+rVV10's, with searches for lower electronic states (72 atoms): 30 s on one H100.", "r²SCAN+rVV10 relaxation of the solid metal in our DFT code (1 atoms): 36 s on 8 vCPUs (AMD EPYC)."]}